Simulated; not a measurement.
{"fragment": "cyclo[C(CH3)(SiCl)CHCHCHCH]", "formula": "SiC6H7Cl", "face": "ScSi(010)", "about": "Part of a network of reactions for the thermal atomic layer deposition of ScSi on itself. The slab was cut from the crystal at rev-vdW-DF2's lattice (a = 3.975, b = 9.870, c = 3.658 Å), and is 7.6 Å thick, with its lowest 50% of atoms held and Sc and Si outermost. In rev-vdW-DF2 it had the lowest surface energy of 26 endings of 9 low-index faces that aren't polar, each in its smallest cell, at chemical potentials midway between those of the film's equilibria with its two neighbouring solids. In rev-vdW-DF2's tests of this slab with Cl, CO and an adatom, a finer k-mesh than the energies' moved an energy of adsorption by up to 0.01 eV (0.6%), a wider cell (where the site was the same) by 0.007 eV (0.3%), and more held layers by 0.02 eV (1.1%), where the percentages are of those energies' mean size. Its low work function can bring the program's warning of density in the vacuum, but 7.5 Å more vacuum moved the energies of HN(CH₃)₂, CH₃ and Br by at most 0.001 eV (0.1% of their binding).", "method": "Plane-wave PAW DFT. rev-vdW-DF2 made the structures and vibrations, from starts that learned potentials proposed, and r²SCAN+rVV10, optB88-vdW and RPBE are single points on those structures. optB88-vdW is close kin to rev-vdW-DF2, so their agreement shows little, and RPBE has no dispersion, so it binds large fragments too weakly. A star marks what is adsorbed. Each fragment is alone in its cell on a clean face, where a film that grows is crowded and rough. Energies are electronic, with no zero-point energy unless they say so. The slab is Sc32Si32, with its lowest 32 atoms held, in a cell of 1.16 nm² by 27.5 Å, with a dipole correction. Its k-mesh is 2×2 shifted for structures and 3×3 for energies, which are extrapolated from a Gaussian smearing of 0.2 eV. Each energy had a search for lower electronic states. rev-vdW-DF2's also tested for a magnet, and the other methods have spin only where it found one. Free molecules and solids were relaxed in rev-vdW-DF2 too, in cells and meshes of their own, and each method has one cutoff for them and the slab. Atoms count as bonded within 1.22 times the sum of their covalent radii plus 0.1 Å, and hollows of different stacking aren't told apart. Wavenumbers are with the slab held still, so by the reduced mass the stretch of a bond to one of its atoms is too low, by up to about half where that atom is much the lighter.", "search": "The learned potential PET-MAD relaxed 112 starts, which were made by docking it at random sites. It then tried 96 changes to the lowest. Another learned potential relaxed 144 more starts. DFT relaxed 4 of the proposed structures.", "known_errors": ["Against 9 binding energies of H, O and small molecules on Ru, Rh and Ir, derived from measurements, the mean absolute error was 0.33 eV (29% of the mean size) in rev-vdW-DF2, 0.49 (43%) in r²SCAN+rVV10, 0.33 (29%) in optB88-vdW and 0.29 (25%) in RPBE. In rev-vdW-DF2, all of them were too strong. RPBE's error is mostly that of NH₃ and two alkanes, which it binds too weakly or not at all. In rev-vdW-DF2, 7 differences between them of over 0.2 eV (0.61 on average) were 25% off, and 100% had the right sign. So rev-vdW-DF2 missed our pass mark (0.2 eV and 25%, with differences under 50% off and 85% right in sign). Trends between faces are barely tested. No measured case had a halogen, a precursor or a large ligand, or was on Mo or a compound.", "A random 75 early fragments were searched again, about three times as hard and from another seed. In rev-vdW-DF2 that found a state over 0.1 eV lower (3% of a mean formation energy) in 6 of them, by at most 0.8 eV. The larger ones among them had had about 50 to 65 starts on PET-MAD, where later ones have 112."], "first_starts_that_became_something_else_on_PET-MAD": {"cyclo[C(CH3)(Si)CHCHCHCH]* + Cl*": 63, "(MeCp)* + Cl* + Si*": 20, "[CH3][C]12[CH][CH][CH][CH]1[Si]2[Cl]*": 19, "cyclo[C(CH3)CH(Si)CHCHCH]* + Cl*": 4, "others": 4}, "formation_energy_eV": {"reaction": "6 CH4(g) + SiH4(g) + HCl(g) → cyclo[C(CH3)(SiCl)CHCHCHCH]* + 11 H2(g)", "rev-vdW-DF2": 5.21, "r²SCAN+rVV10": 6.15, "optB88-vdW": 5.11, "RPBE": 7.72, "range": "2.61 eV, 43% of their mean size (1.04 eV without RPBE)", "signs": "agree"}, "in_rev-vdW-DF2": {"bonded": "Si to 2 Sc and 1 Si; Cl to 1 Sc; C to 1 Sc; H to 1 Sc; C to 2 Sc", "bonds_to_the_slab_Å": {"Si6–Si(s)": [2.6], "Si6–Sc(s)": [2.6, 3.11], "Cl7–Sc(s)": [2.56], "C12–Sc(s)": [2.15], "H13–Sc(s)": [1.96], "C14–Sc(s)": [2.39, 2.57]}, "own_bonds_Å": {"C1–C5": 1.53, "C5–Si6": 1.97, "Si6–Cl7": 2.29, "C5–C8": 1.5, "C8–C10": 1.35, "C10–C12": 1.48, "C12–H13": 1.16, "C5–C14": 1.55, "C12–C14": 1.54}, "bader_charge_e": -1.67, "bader_charges_e": {"C1": -0.03, "C5": -0.55, "Si6": 0.7, "Cl7": -0.75, "C8": -0.06, "C10": -0.03, "C12": -0.36, "C14": -0.43}, "work_function_eV": {"clean": 2.93, "with_it": 3.56}, "d_band_centre_of_the_bonded_atoms_when_clean_eV": 1.38, "largest_move_of_a_slab_atom_Å": 0.23, "wavenumbers_cm-1": "62 91 99 116 119 162 180 202 233 252 266 276 336 348 396 446 556 630 739 766 800 807 859 895 920 972 1037 1058 1087 1110 1131 1180 1302 1347 1417 1428 1451 1537 2337 2538 2826 2923 2984 3061 3087", "structure_Å": "C1 0.00 0.00 3.13; H2 0.18 0.71 3.94; H3 -0.85 -0.64 3.42; H4 -0.31 0.62 2.26; C5 1.23 -0.87 2.83; Si6 2.52 0.31 1.91; Cl7 4.56 -0.41 2.66; C8 1.70 -1.65 4.01; H9 1.80 -1.22 5.01; C10 2.04 -2.91 3.66; H11 2.50 -3.65 4.32; C12 1.88 -3.12 2.20; H13 2.97 -2.91 1.84; C14 0.95 -1.97 1.77; H15 -0.11 -2.35 1.96; Si(s) 2.18 -0.73 -0.44; Sc(s) 1.95 1.98 0.00; Sc(s) 4.83 -0.79 0.14; Sc(s) 2.23 -3.44 0.10; Sc(s) -0.47 -0.91 0.17"}, "doubts": ["Some of these results are doubtful; see the notes after them."], "notes_on_the_results": {"doubts": ["In DFT 3 of its 4 starts didn't stay whole, and the lowest of those became (MeCp)* + Cl* + Si*, so this minimum may be a high and short-lived one, whose energy is no guide to how strongly the face binds it."]}, "run_times": ["a search for a fragment's poses with the learned potential PET-MAD (79 atoms): 962 s on 16 vCPUs (AMD EPYC).", "relaxations with a learned potential, and not DFT (79 atoms): 23 s on one shared H100.", "rev-vdW-DF2 relaxation of a slab, 5 runs (64 to 79 atoms): 66 to 621 s each on 16 vCPUs (AMD EPYC, Intel Xeon).", "rev-vdW-DF2 single point on a slab, with a search for lower electronic states, 3 runs (64 to 79 atoms): 44 to 457 s each on 16 vCPUs (AMD EPYC, Intel Xeon).", "r²SCAN+rVV10 single point on a slab, with a search for lower electronic states, 2 runs (64 to 79 atoms): 309 to 770 s each on 16 vCPUs (Intel Xeon).", "optB88-vdW single point on a slab, with a search for lower electronic states, 2 runs (64 to 79 atoms): 57 to 96 s each on 16 vCPUs (Intel Xeon).", "RPBE single point on a slab, with a search for lower electronic states, 2 runs (64 to 79 atoms): 38 to 61 s each on 16 vCPUs (AMD EPYC, Intel Xeon).", "rev-vdW-DF2 force constants of an adsorbate by finite differences in the DFT code, 3 runs (79 atoms): 943 to 2,564 s each on 16 vCPUs (Intel Xeon)."]}